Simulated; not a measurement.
{"formula": "TiNbAu4", "space_group": "P4/mmm", "property": "magnetic ground state among collinear orders", "method": {"name": "r²SCAN", "program": "dft", "known_error": "On metals with no moment on V to Ni or in an f shell in our tests, it told rightly whether a magnet has a net moment or is an antiferromagnet in 4 of 7, gave moments to 7 of 18 that have no magnetic order, and made weak magnets' moments several times too large. Its competing phases and elements may have used any of our builds. Put on one zero, their energies agreed within 0.13 meV per atom in nine of ten, but about one magnetic run in fifty ended in another state."}, "notes": ["The moments are spins alone, and a site's is that within a sphere whose radius is about 0.4 of its atom's shortest bond.", "The values with spin–orbit coupling rest on a further run, with no atom moved and the spins started along c. All the others leave it out.", "r²SCAN can give a metal moments that are too large, or that the real one lacks, and can choose the wrong order."], "caution": "Some of these results are doubtful; see the notes after them.", "structure": {"cell": {"a": 2.956, "c": 11.901}, "sites": [["Ti", "1a", 0, 0, 0], ["Nb", "1d", 0.5, 0.5, 0.5], ["Au", "2g", 0, 0, 0.3351], ["Au", "2h", 0.5, 0.5, 0.1563]], "relaxed_in": "r²SCAN", "starting_structure": "a calculated one from the Alexandria database"}, "values": {"magnetic_order": "ferromagnetic", "kind_of_order_is_decided_in_this_method": false, "net_moment_μB_per_formula_unit": 1.14, "magnetisation_T": 0.13, "site_moments_μB": {"Ti": 0.81, "Nb": 0.04}, "spin_polarisation_at_fermi_level_percent": -3, "with_spin_orbit": {"sizes_of_spin_moments_μB": {"Ti": 0.83, "Nb": 0.21}, "net_spin_moment_μB_per_formula_unit": 1.46}, "without_it_on_the_same_k_points": {"sizes_of_spin_moments_μB": {"Ti": 0.86, "Nb": 0.22}, "net_spin_moment_μB_per_formula_unit": 1.54}, "list_of_orders": [{"order": "parallel spins", "energy_meV_per_magnetic_atom": 0}, {"order": "spins opposed in none of the Ti–Ti pairs at 2.96 Å, none at 4.18 Å and all at 11.90 Å", "energy_meV_per_magnetic_atom": 2.7}, {"order": "spins opposed in 1/4 of the Ti–Ti pairs at 2.96 Å, half at 4.18 Å and all at 11.90 Å", "energy_meV_per_magnetic_atom": 10.6}, {"order": "spins opposed in 1/4 of the Ti–Ti pairs at 2.96 Å, half at 4.18 Å and none at 11.90 Å", "energy_meV_per_magnetic_atom": 12.2}]}, "ground_state": {"method": "r²SCAN", "program": "dft", "energy_above_hull_meV_per_atom": 68}, "notes_on_the_results": {"notes": ["By their coarse meshes of k-points, the list's energies can be several meV off.", "The polarisation is averaged over about 0.1 eV, and is negative since it favours the minority spin.", "The magnetic order is undecided, since the lowest states are too close to rank with confidence. One of them has opposed spins and no net moment, and the values are for another.", "This is the lowest state found from ten collinear starts. The list's distances and energies, per Ti, are from rougher runs with fewer k-points, on the structure relaxed from parallel spins. With the two compared states relaxed and with the full k-points, the best other state lies 1.6 meV per Ti higher. The list leaves out further states, from +33 up."]}}